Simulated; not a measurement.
{"material": "amorphous Cu₆₃N₁₆Ti₁₄Ni₇", "nominal_atomic_percent": {"Cu": 63.0, "N": 16.0, "Ni": 7.0, "Ti": 14.0}, "how_its_cells_were_made": "The learned potential PET-MAD-S 1.6 cooled 6 melts of about 100 atoms (starting temperature 2800 to 2900 K) at 61 to 190 K/ps, with its pressure corrected to DFT's, to 45% of their starting temperature, and then to 300 K in a few ps. VASP, in r²SCAN at one k-point, without spin, then relaxed each glass's atoms and volume at 0 K. Springs keep nitrogen atoms from pairing while a cell is hot, so a real melt might lose that nitrogen as gas. So fast a quench leaves more disorder than a real glass has, and the composition may really crystallise or unmix.", "caution": "Some of these results are doubtful; see the notes after them.", "cells": 6, "density": {"method": "The volume that VASP's r²SCAN gave after the learned potential's quench.", "known_error": "Against 31 measured amorphous metals it was 3% high on average, and its root-mean-square error in a change was 9%.", "g_per_cm3": 7.53}, "resistivity": {"method": "Calculated by the Kubo–Greenwood formula, in r²SCAN without spin, by our plane-wave PAW DFT code, at 500 eV on a shifted 3×3×3 mesh. The formula's delta function is broadened to a half-width of 0.1 eV at 1/e of its height. The cells' conductivities are averaged over the axes and then over the cells. The structure is VASP's relaxed one, with no thermal motion, so the temperature enters only by the Fermi function. Spin–orbit coupling, localisation beyond the cell, and a real sample's impurities, voids and surfaces are left out.", "known_error": "It narrowly missed our bar on 93 measured amorphous metals with under 40% of Mn, Fe and Co. It was about 10% low on average, and the root-mean-square error of the logarithm was 26% (32% among films), against 53% for one constant. By a split made afterwards, the 71 that are based on transition metals give 21% against 28%, with 83% of clearly different pairs in the right order, where our bar is 85%. All ten that measure over 300 µΩ cm came out at 0.4 to 0.7 of that. Only one of the 93 held nitrogen, and none was a boride or phosphide of an early transition metal.", "numerical_tests": "In tests on other cells, a 4×4×4 mesh moved seven resistivities by −2 to +7%. In PBEsol, 200 atoms moved three glasses' by about 1%, and raised a better conductor's by 19%. Our own sum on VASP's matrix elements agreed within 3% in three cells, in r²SCAN and PBEsol.", "cautions": ["Some of these results are doubtful; see the notes after them."], "at_300_k_microohm_cm": 126.0, "its_standard_error_over_the_cells": 6.0, "by_cell_microohm_cm": {"1": 104.0, "2": 132.0, "3": 124.0, "4": 152.0, "5": 124.0, "6": 129.0}, "at_other_broadenings_microohm_cm": {"0.05 eV": 139.0, "0.2 eV": 128.0, "0.4 eV": 139.0}, "notes_on_the_results": {"cautions": ["In cell 5, Bragg reflections are stronger than in most of our glasses, and such partial order can lower the resistivity.", "In cells 1, 5 and 6, the program found no broadening at which the conductivity is level at 300 K.", "Among the checked alloys that were calculated at 100 to 200 µΩ cm, one constant did as well as this method (22%), so a small difference from another such alloy may not be real."]}}, "thermal_conductivity": {"method": "The electrons' part is from the same Kubo–Greenwood sums, in r²SCAN without spin, by our plane-wave PAW DFT code. The vibrations' part is by the harmonic theory of Allen and Feldman, in r²SCAN without spin, by our plane-wave PAW DFT code. That relaxed the atoms of cells 1 and 2 again, and found the force constants by perturbation theory, at 500 eV and Γ with the levels smeared by 0.2 eV. They were interpolated to 4×4×4 wavevectors, and the theory's delta function was given a standard deviation of 0.61 to 0.63 meV. The structure is frozen at every temperature. Anharmonicity and the long free paths of sound waves are left out.", "known_error": "It failed our check on 17 totals from laboratories, with a root-mean-square error of the logarithm of 44%, against 42% for a guess from one resistivity for all. Without one paper's three Fe–Sn films, whose values are indirect, those are 27 and 39%. By a split made afterwards, the seven non-magnetic ones, all bulk glasses of Zr or Pd, give 9 and 15%, but are too few to judge by. The electrons' part has the resistivity's error. In five non-magnetic glasses the vibrations' part was 0.4 to 0.8 of what the measured total leaves after the Wiedemann–Franz law. Only room temperature was compared.", "cautions": ["Some of these results are doubtful; see the notes after them."], "total_at_300_k_w_per_m_k": 6.47, "electrons_part_at_300_k_w_per_m_k": 5.74, "their_lorenz_number_v2_per_k2": 2.41e-08, "vibrations_part_at_300_k_w_per_m_k": 0.73, "total_by_temperature_w_per_m_k": {"100 K": 2.47, "150 K": 3.54, "200 K": 4.54, "250 K": 5.51, "300 K": 6.47, "400 K": 8.34, "500 K": 10.2, "600 K": 11.9}, "notes_on_the_results": {"cautions": ["In cell 1, some interpolated modes away from Γ are imaginary, and are left out."]}}, "thermopower": {"method": "The same Kubo–Greenwood sums, in r²SCAN without spin, by our plane-wave PAW DFT code.", "known_error": "It isn't converged in the mesh or the broadening, and halving or doubling that flipped its sign in about a third of 270 alloys. In three papers' nine glasses, eight of them based on Ca or Ga, its sign was right, and its root-mean-square error was 4 µV/K, against 6 for guessing zero. It didn't follow their changes with composition.", "at_300_k_microvolt_per_k": -1.7, "its_standard_error_over_the_cells": 4.0, "at_other_broadenings_microvolt_per_k": {"0.05 eV": -4.1, "0.2 eV": -2.6}}, "density_of_states": {"method": "Our sums over the same levels, in r²SCAN without spin, by our plane-wave PAW DFT code, each broadened by exp(−x²/s²) with s = 0.15 eV, and counting both spins.", "known_error": "It wasn't checked against measurements. A measured Sommerfeld coefficient is larger than the bare one, by the electrons' coupling to vibrations and spins.", "at_the_fermi_level_per_ev_and_atom": 0.36, "bare_sommerfeld_coefficient_mj_per_k2_and_mole_of_atoms": 0.86, "by_depth_below_the_fermi_level_per_ev_and_atom": {"0.5 eV": 0.4, "1 eV": 0.75, "1.5 eV": 1.2, "2 eV": 2.49, "2.5 eV": 2.33, "3 eV": 2.11, "3.5 eV": 2.07, "4 eV": 1.84, "4.5 eV": 1.2, "5 eV": 0.86, "5.5 eV": 0.57, "6 eV": 0.44, "6.5 eV": 0.35, "7 eV": 0.25, "7.5 eV": 0.12, "8 eV": 0.09}}, "thermodynamics": {"method": "Our harmonic sums over the modes of cells 1 and 2, in r²SCAN without spin, by our plane-wave PAW DFT code, at constant volume and with no part for electrons or spins.", "known_error": "They weren't checked against measurements. They leave out anharmonicity, expansion, the glass transition and the configurational entropy.", "heat_capacity_j_per_g_k": {"100 K": 0.249, "150 K": 0.325, "200 K": 0.37, "250 K": 0.397, "300 K": 0.415, "400 K": 0.436, "500 K": 0.447, "600 K": 0.454}, "vibrational_entropy_at_300_k_j_per_k_and_mole_of_atoms": 29.6, "zero_point_energy_mev_per_atom": 42.2}, "notes_on_the_results": {"caution": ["Some or all of this alloy's cells have partly unmixed, into domains about as wide as a cell. So the values can depend on the cell's size, and needn't be a uniform glass's."], "remarks": ["1 of the 6 melts showed Bragg peaks at first, and ended amorphous only when cooled again, faster."]}, "run_times": ["r²SCAN ground state and Kubo–Greenwood sums in our DFT code, 6 runs (99 to 101 atoms): 199 to 258 s each on 16 vCPUs (AMD EPYC).", "r²SCAN relaxation, perturbation theory and Allen–Feldman sums in our DFT code, 2 runs (99 to 101 atoms): 751 to 823 s each on 16 vCPUs (AMD EPYC)."]}